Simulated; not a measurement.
{"step": "MoOBr2* → MoOBr* + Br*", "face": "tetragonal MoSi₂(110)", "about": "Part of a network of reactions for the thermal atomic layer deposition of MoSi2 on itself. The slab was cut from the crystal at rev-vdW-DF2's lattice (a = 3.215, c = 7.867 Å), and is 6.8 Å thick, with its lowest 50% of atoms held and Mo and Si outermost. In rev-vdW-DF2 its surface energy is 8% above that of the lowest face that was tried, (112), at chemical potentials midway between those of the film's equilibria with its two neighbouring solids. In rev-vdW-DF2's tests of this slab with Cl, CO and an adatom, a finer k-mesh than the energies' moved an energy of adsorption by up to 0.005 eV (0.2%), a wider cell (where the site was the same) by 0.007 eV (0.3%), and more held layers by 0.04 eV (2.1%), where the percentages are of those energies' mean size. The film is taken to be this form of the crystal, though it may grow in another, or be amorphous.", "method": "Plane-wave PAW DFT in our DFT code. rev-vdW-DF2 made the structures and vibrations, from starts that learned potentials proposed, and r²SCAN+rVV10, optB88-vdW and RPBE are single points on those structures. optB88-vdW is close kin to rev-vdW-DF2, so their agreement shows little, and RPBE has no dispersion, so it binds large fragments too weakly. A star marks what is adsorbed. Each fragment is alone in its cell on a clean face, where a film that grows is crowded and rough. Energies are electronic, with no zero-point energy unless they say so. The slab is Mo28Si56, with its lowest 42 atoms held, in a cell of 1.25 nm² by 22.5 Å, with a dipole correction. Its k-mesh is 2×2 shifted for structures and 3×3 for energies, which are extrapolated from a Gaussian smearing of 0.2 eV. Each energy had a search for lower electronic states. rev-vdW-DF2's also tested for a magnet, and the other methods have spin only where it found one. Wavenumbers are with the slab held still, so by the reduced mass the stretch of a bond to one of its atoms is too low, by up to about half where that atom is much the lighter. Reactants and products are each at their lowest found, and apart, from runs that aren't among those timed here. Atoms count as bonded within 1.22 times the sum of their covalent radii plus 0.1 Å, and hollows of different stacking aren't told apart.", "search": "The learned potential PET-MAD began 18 scans and 40 guesses with the bonds half made, and refined the lowest, which it also tried at 24 other places. Another learned potential climbed from 32 copies of the lowest tops. DFT tried 3 of the lowest paths, and a lower one may exist. Moves between sites and conformers are taken to be faster than the step. One calculator jumped between all these structures, which is the likely cause of any warning on its trajectory's energy.", "known_errors": ["Against 15 barriers of small molecules on Ru, Rh, Ir and NiAl, derived from measurements (three are those of functionals that match molecular beams, one of them RPBE), the mean absolute error was 0.41 eV (46% of the mean size) in rev-vdW-DF2, 0.50 (55%) in r²SCAN+rVV10, 0.35 (39%) in optB88-vdW and 0.16 (18%) in RPBE. On average rev-vdW-DF2 put the 7 from the gas 0.56 eV (77%) too low, the 5 splittings on the surface 0.29 eV (31%) too low and the 3 recombinations 0.28 eV (22%) too high. In rev-vdW-DF2, 29 differences between them of over 0.2 eV (0.87 on average) were 58% off, and 86% had the right sign. So rev-vdW-DF2 missed our pass mark (0.2 eV and 25%, with differences under 50% off and 85% right in sign). RPBE met it. Trends between faces are barely tested. No measured case had a halogen, a precursor or a large ligand, or was on Mo or a silicide.", "In all 26 whole reactions that were checked against tabulated enthalpies (of metal halides, carbonyls and RuO₄), all four methods put the way from the gaseous precursor to the film too far uphill, by a mean 1.6 to 1.9 eV a molecule (47% to 57% of the mean size). Their spread doesn't show this error, and how it's shared among the steps is unknown.", "A random 162 steps were searched again on PET-MAD alone, about three times as hard and from another seed. In rev-vdW-DF2 its top was over 0.1 eV lower (about 14% of a typical barrier) in 24, and that much higher in 11. Only 10 of the lower ones were converged saddles that lead to the products, and those were at most 0.5 eV lower.", "As a test of the program alone, VASP made r²SCAN+rVV10 single points on the same structures for 1099 steps of smaller fragments without spin. Its barriers differed from our DFT code's by a mean 0.004 eV (0.6% of their mean size), and by at most 0.03."], "outcome": "The top is a saddle that was converged on DFT's forces, with a negative curvature along its mode. DFT relaxations from its two sides gave the structures before and after it. Those could stop at 0.05 eV/Å, so either may be a shelf and no true minimum.", "top_above_the_reactants_eV": {"rev-vdW-DF2": 0.74, "r²SCAN+rVV10": 0.8, "optB88-vdW": 0.78, "RPBE": 0.5, "range": "0.30 eV, 43% of their mean size (0.06 eV without RPBE)"}, "reaction_energy_eV": {"rev-vdW-DF2": 0.17, "r²SCAN+rVV10": 0.19, "optB88-vdW": 0.19, "RPBE": -0.12, "range": "0.31 eV, 185% of their mean size (0.02 eV without RPBE)", "signs": "differ, but only by RPBE's"}, "rates": {"about": "By transition-state theory, at kT/h over the highest in free energy of the top and the two sides, with no tunnelling, diffusion or count of equivalent paths. Where two fragments meet, a constant is per site, and is to be multiplied by both coverages. The adsorbate's atoms vibrate harmonically on a rigid slab, with imaginary modes and those under 50 cm⁻¹ raised to that, which understates the entropy of what is loosely bound.", "°C": [200, 300, 400], "forward": {"rev-vdW-DF2_zero_point_change_to_the_top_eV": -0.02, "rev-vdW-DF2_prefactor_over_the_top_at_300_°C_per_s": "1.1e+13", "log10_rate_constant_per_s": {"rev-vdW-DF2": [5.3, 6.7, 7.7], "r²SCAN+rVV10": [4.7, 6.2, 7.2], "optB88-vdW": [4.9, 6.4, 7.4], "RPBE": [7.9, 8.8, 9.4], "range": [3.2, 2.6, 2.2], "range_without_RPBE": [0.6, 0.5, 0.5]}}, "backward": {"rev-vdW-DF2_zero_point_change_to_the_top_eV": -0.01, "rev-vdW-DF2_prefactor_over_the_top_at_300_°C_per_s": "1.8e+12", "log10_rate_constant_per_s": {"rev-vdW-DF2": [6.3, 7.4, 8.1], "r²SCAN+rVV10": [5.8, 7.0, 7.7], "optB88-vdW": [6.0, 7.1, 7.9], "RPBE": [5.8, 6.9, 7.7], "range": [0.5, 0.5, 0.4], "range_without_RPBE": [0.5, 0.4, 0.4]}}}, "in_rev-vdW-DF2": {"apart": {"MoOBr2*": "Mo to 2 Mo and 2 Si; Br to 1 Mo (×2); O to 1 Mo and 1 Si", "MoOBr*": "Mo to 2 Mo and 2 Si; Br to 1 Mo; O to 1 Mo", "Br*": "Br to 1 Mo"}, "along_the_path": {"before": {"eV_against_the_top_on_the_structures_mesh": -0.67, "parting_Mo1–Br2_Å": 2.69, "bonded": "Mo to 2 Mo and 2 Si; Br to 1 Mo (×2); O to 1 Mo"}, "top": {"eV_against_the_top_on_the_structures_mesh": 0.0, "parting_Mo1–Br2_Å": 4.72, "bonded": "Mo to 2 Mo and 2 Si; Br to 1 Mo and 2 Si; Br to 1 Mo; O to 1 Mo"}, "after": {"eV_against_the_top_on_the_structures_mesh": -0.51, "parting_Mo1–Br2_Å": 5.98, "bonded": "Mo to 2 Mo and 2 Si; Br to 1 Mo (×2); O to 1 Mo"}}, "at_the_top": {"bonds_to_the_slab_Å": {"Mo1–Si(s)": [2.38, 2.39], "Mo1–Mo(s)": [2.86, 3.09], "Br2–Si(s)": [2.56, 2.83], "Br2–Mo(s)": [3.16], "Br3–Mo(s)": [2.75], "O4–Mo(s)": [2.06]}, "own_bonds_Å": {"Mo1–Br3": 2.54, "Mo1–O4": 1.81}, "bader_charge_e": -1.25, "bader_charges_e": {"Mo1": 0.72, "Br2": -0.49, "Br3": -0.52, "O4": -0.95}, "work_function_eV": {"clean": 4.45, "with_it": 4.6}, "d_band_centre_of_the_bonded_atoms_when_clean_eV": -0.11, "largest_move_of_a_slab_atom_Å": 0.21, "wavenumbers_cm-1": "48i 40 44 81 112 123 130 171 201 257 407 714", "structure_Å": "Mo1 0.00 0.00 1.93; Br2 3.74 -2.88 2.14; Br3 0.49 2.36 2.73; O4 -0.38 -1.77 2.07; Si(s) 1.47 -0.10 0.04; Si(s) -1.33 0.45 0.01; Mo(s) 0.50 2.34 -0.02; Mo(s) -0.36 -2.11 0.03; Si(s) 4.90 -3.14 -0.12; Si(s) 2.14 -2.62 -0.18; Mo(s) 3.95 -0.68 -0.12"}}, "run_times": ["a search for a fragment's poses with the learned potential PET-MAD (88 atoms): 759 s on 16 vCPUs (Intel Xeon).", "a search for a step's saddles with the learned potential PET-MAD (88 atoms): 679 s on 16 vCPUs (AMD EPYC).", "rev-vdW-DF2 search for a saddle and its ends in our DFT code, with the learned potential PET-MAD choosing the steps, 2 runs (88 atoms): 982 to 1,728 s each on 16 vCPUs (Intel Xeon).", "rev-vdW-DF2 relaxation of a slab in our DFT code (84 atoms): 23 s on 16 vCPUs (AMD EPYC).", "rev-vdW-DF2 single point on a slab in our DFT code, with a search for lower electronic states, 3 runs (84 to 88 atoms): 35 to 399 s each on 16 vCPUs (AMD EPYC, Intel Xeon).", "r²SCAN+rVV10 single point on a slab in our DFT code, with a search for lower electronic states, 2 runs (84 to 88 atoms): 150 to 251 s each on 16 vCPUs (AMD EPYC, Intel Xeon).", "optB88-vdW single point on a slab in our DFT code, with a search for lower electronic states, 2 runs (84 to 88 atoms): 63 to 120 s each on 16 vCPUs (Intel Xeon).", "RPBE single point on a slab in our DFT code, with a search for lower electronic states, 2 runs (84 to 88 atoms): 27 to 101 s each on 16 vCPUs (AMD EPYC, Intel Xeon).", "searches for saddles and their ends with a learned potential, and not DFT (88 atoms): 31 s on one shared H100.", "rev-vdW-DF2 force constants of an adsorbate by finite differences in our DFT code (88 atoms): 318 s on 16 vCPUs (Intel Xeon)."]}